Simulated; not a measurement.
{"formula": "CaBi2TiO6", "space_group": "R3", "property": "Raman spectrum", "method": {"name": "harmonic modes at Γ, from force constants, Born charges and Raman tensors by perturbation theory in r²SCAN, with Placzek's formula for a powder's areas at 532 nm and 300 K, off resonance", "program": "The DFT code, with our own scripts for the modes, their symmetries and their areas", "known_error": "In our tests on 40 insulators, half of 110 measured Raman lines were met within 1.4%, and nine in ten within 7%; the line of largest area was the one that is measured strongest in 8 of 10 crystals (whose spectra we took from memory), and no efficiency was set against a measured one."}, "notes": ["Strongest means of largest area. Widths aren't calculated, and a narrow line may stand taller.", "Only a few kinds of bond are examined in naming a mode's motion, so it may also stretch others.", "The vibrations are calculated without spin–orbit coupling, which can shift them with such heavy atoms.", "Stability away from Γ wasn't calculated.", "The remaining notes are on the crystal's structure and ground state.", "With spin–orbit coupling a gap in r²SCAN is usually too narrow, so it needn't be nearer the real one than the gap without."], "caution": "Some of these results are doubtful; see the notes after them.", "values": {"lines_allowed_by_symmetry": 18, "strongest_line_cm-1": 80, "strongest_line_percent_of_area": 23, "strongest_line_efficiency_1e-9_per_cm_per_sr": 830, "total_efficiency_1e-9_per_cm_per_sr": 3600, "lines": [{"frequency_cm-1": 80, "symmetry": "E", "area_percent_of_strongest": 100, "kinetic_energy_and_motion": "Bi 88%"}, {"frequency_cm-1": 108, "symmetry": "A", "area_percent_of_strongest": 6, "kinetic_energy_and_motion": "Bi 90%"}, {"frequency_cm-1": 138, "symmetry": "E", "area_percent_of_strongest": 47, "kinetic_energy_and_motion": "O 48%, Bi 33%; stretches Bi–O"}, {"frequency_cm-1": 153, "symmetry": "A", "area_percent_of_strongest": 81, "kinetic_energy_and_motion": "O 58%, Bi 19%; stretches Bi–O"}, {"frequency_cm-1": 219, "symmetry": "A", "area_percent_of_strongest": 6, "kinetic_energy_and_motion": "O 65%, Ca 26%"}, {"frequency_cm-1": 242, "symmetry": "E", "area_percent_of_strongest": 8, "kinetic_energy_and_motion": "O 68%, Ca 23%"}, {"frequency_cm-1": 257, "symmetry": "A", "area_percent_of_strongest": 22, "kinetic_energy_and_motion": "O 80%, Ca 17%; bends TiO₆ groups"}, {"frequency_cm-1": 263, "symmetry": "E", "area_percent_of_strongest": 12, "kinetic_energy_and_motion": "Ca 47%, O 37%"}, {"frequency_cm-1": 272, "symmetry": "A", "area_percent_of_strongest": 27, "kinetic_energy_and_motion": "O 48%, Ca 34%"}, {"frequency_cm-1": 295, "symmetry": "E", "area_percent_of_strongest": 15, "kinetic_energy_and_motion": "O 83%; bends TiO₆ groups"}, {"frequency_cm-1": 343, "symmetry": "E", "area_percent_of_strongest": 23, "kinetic_energy_and_motion": "O 79%, Ti 19%; bends TiO₆ groups"}, {"frequency_cm-1": 379, "symmetry": "A", "area_percent_of_strongest": 10, "kinetic_energy_and_motion": "Ti 59%, O 38%; bends TiO₆ groups"}, {"frequency_cm-1": 401, "symmetry": "E", "area_percent_of_strongest": 9, "kinetic_energy_and_motion": "O 96%; bends TiO₆ groups"}, {"frequency_cm-1": 459, "symmetry": "A", "area_percent_of_strongest": 9, "kinetic_energy_and_motion": "O 97%; bends TiO₆ groups"}, {"frequency_cm-1": 466, "symmetry": "E", "area_percent_of_strongest": 14, "kinetic_energy_and_motion": "O 87%"}, {"frequency_cm-1": 501, "symmetry": "E", "area_percent_of_strongest": 20, "kinetic_energy_and_motion": "O 79%, Ti 21%; stretches Ti–O antisymmetrically"}, {"frequency_cm-1": 551, "symmetry": "A", "area_percent_of_strongest": 8, "kinetic_energy_and_motion": "O 98%; bends TiO₆ groups"}, {"frequency_cm-1": 667, "symmetry": "A", "area_percent_of_strongest": 18, "kinetic_energy_and_motion": "O 98%; stretches Ti–O symmetrically"}], "optical_modes_by_where_symmetry_allows_them": {"Raman and infrared": "9A + 9E"}, "mean_electronic_permittivity": 5.59}, "structure": {"cell": {"a": 5.793, "c": 14.543}, "sites": [["Ca", "3a", 0, 0, 0], ["Bi", "3a", 0, 0, 0.2214], ["Bi", "3a", 0, 0, 0.7144], ["Ti", "3a", 0, 0, 0.5031], ["O", "9b", 0.031, 0.7545, 0.6047], ["O", "9b", 0.0951, 0.3396, 0.1125]], "relaxed_in": "r²SCAN", "starting_structure": "a calculated one from the Alexandria database"}, "ground_state": {"method": "r²SCAN", "program": "dft", "energy_above_hull_meV_per_atom": 64, "magnetic_order": "none"}, "notes_on_the_results": {"notes": ["The line at 153 cm⁻¹ is 81% as strong as the strongest, so a small error could make them change places.", "For the three strongest lines, the sites with at least 15% of the kinetic energy are: Bi2 (45%) and Bi1 (43%) in the E line at 80 cm⁻¹; O2 (40%) and O1 (18%) in the A line at 153 cm⁻¹; O2 (38%) and Bi1 (18%) in the E line at 138 cm⁻¹. An element's sites are numbered in the structure's order.", "Polar modes are given at their transverse frequencies, with only the Raman area that is scattered within about 15 cm⁻¹ of those. Their longitudinal and oblique waves scatter at other frequencies, up to 679 cm⁻¹, and are left out of the lines, the total and the shares.", "The remaining notes are on the crystal's structure and ground state.", "Without spin–orbit coupling, a wide gap in r²SCAN of an oxide of Bi is typically within about 10% of the measured edge of absorption."]}, "run_times": {"this_property": ["r²SCAN DFPT Γ-point phonons, permittivity and Born charges with their ground state (10 atoms, 4×4×4 k-mesh, further k-points of its own for the field's response): 33 s on 16 vCPUs (Intel Xeon).", "r²SCAN DFPT Raman tensors and χ⁽²⁾ with their ground state (10 atoms, 3×3×3 k-mesh, 5×5×5 k-mesh for the density and further k-points of its own for the field's response): 34 s on 16 vCPUs (Intel Xeon).", "Together these used 18 vCPU-minutes."]}}